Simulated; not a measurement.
{"material": "amorphous SiO₂/largely crystalline HfO₂ with an oxide layer of 75% Tb and 25% Y", "family": "dipole layers between amorphous silica and largely crystalline hafnia", "design": {"dopant": "Tb", "codopant": "Y", "share": 25}, "added_cations_1e14_per_cm2": {"Tb": 5.44, "Y": 1.81}, "method": "Learned potentials made this structure. NEP89 quenched the two films, and PET-MAD relaxed them, and then, with every mass set to 25 u, melted the middle of the stack at 5000 K, held it at 3200 K for 4.5 ps, cooled it to 1400 K in 9 ps and then to 100 K, and relaxed it. r²SCAN in our DFT code at 500 eV (PAW, Γ point, dipole correction) then relaxed it for up to 12 steps, towards 0.12 eV/Å. Atoms tagged 0 stayed where the potentials put them, and those tagged 2 moved as one body. The undoped stacks' and crystalline oxides' values were calculated beforehand in our DFT code, with the same PAW files. A threshold shift is the vacuum step of a blank, which is the same stack with a layer of HfO₂, less this stack's. The learned potential is poor for open 4f shells, so it melted Y in place of Tb, and only the DFT relaxation tells the two apart. There Tb is trivalent, with its 4f electrons held in the core, so their levels are left out of the gap.", "check_against_measurements": "This method missed its check: for six elements, differences between mean shifts were 0.32 V off, where 0.25 was allowed and predicting no change gives 0.44. That supports a large change's direction, and not its size. The other quantities are unchecked. No measured shift was compared for Tb. Measured with Y alone, in other stacks: −0.14 V for 0.1 nm of its oxide, and −0.22 V for 0.7 nm (Zheng et al., IEEE Transactions on Electron Devices, 2022).", "limits": "There is no silicon channel, gate metal or fixed charge, and the layer was put at the interface by hand. The potentials have no explicit long-range electrostatics. PET-MAD's energies favour large dipoles more than r²SCAN's do, so it probably exaggerates differences between layers. The slab's free faces can set its gap. The melt's height is fixed by an assumed volume for each oxide, which the added thickness mostly repeats.", "note": "This is one small glass. Its step scatters from glass to glass by 0.6 to 1.2 V, depending on the layer, so only the mean of many is a prediction. A state's shares are as our DFT code divides it among the atoms, and another division would give other shares.", "caution": "Some of these results are doubtful; see the notes after them.", "zero_of_the_shifts": "The blank only adds HfO₂ to HfO₂, which should shift nothing, yet its vacuum step lies 0.26 ± 0.05 V from that of the stack with no layer, for an unknown cause. So the zero of these shifts is unsure by about that much, and those from the blank were mostly more negative than the measured ones.", "threshold_shift_of_all_cells_V": {"mean": -0.45, "standard_error": 0.07, "cells": 126, "mean_from_the_stack_with_no_layer": -0.193}, "r2SCAN": {"vacuum_step_hafnia_less_silica_eV": -0.659, "slab_gap_eV": 4.581, "highest_filled_state_shares": {"Si": 0.0, "O": 0.95, "Hf": 0.05, "Tb": 0.0, "Y": 0.0}, "lowest_empty_state_shares": {"Si": 0.0, "O": 0.4, "Hf": 0.6, "Tb": 0.0, "Y": 0.0}, "threshold_shift_V": -0.582, "largest_force_left_eV_per_angstrom": 0.115, "dopants": {"Tb": {"effective_coordination_number": 5.09, "oxygen_bond_angstrom": 2.287, "share_of_its_oxygens_on_Si": 0.61, "share_of_its_oxygens_on_Hf": 0.57}, "Y": {"effective_coordination_number": 6.11, "oxygen_bond_angstrom": 2.352, "share_of_its_oxygens_on_Si": 0.54, "share_of_its_oxygens_on_Hf": 0.62}}, "Si_O_Si_bridges": 40, "oxygens_on_one_Si": 16, "O_O_bonds": 0}, "structure_from_the_learned_potentials": {"cell_angstrom": [10.5, 10.5, 29.0], "elements": "Si Si O O O O Si Si O Si Si Si O O Si O O O O O Si Si Si O Si Si O O Si Si O Si O O O O O Si Si O O O O O O O O O O O Si O Si O O O Si O O O Si O O O O O O O O Si Si O O O O O Hf Hf Hf O O O Hf O O O O O Hf O Hf O Hf O O O O Hf O O Hf O Hf Hf Hf O O Hf Hf O Hf O O O O O Hf O O O O O Hf Hf Hf O Hf O Hf O O O O O O Hf O O O O O Hf O Hf Tb Y Tb Y O O O O Tb O O Tb Tb O O O Tb O O O", "tags": "11101110100010000010101010011111000100001110011001001010010111100110010111211111121212222121212112221222111211222212111221212112221111222222112111111111111111111111", "positions_angstrom": [[3.801, 2.003, 15.179], [8.062, 1.094, 9.126], [1.971, 5.794, 9.624], [2.651, 1.291, 7.178], [2.581, 2.175, 14.077], [9.524, 6.988, 12.032], [6.974, 10.163, 13.316], [8.625, 1.405, 6.069], [6.302, 0.946, 12.67], [2.862, 2.906, 7.108], [1.826, 6.92, 8.461], [10.411, 3.842, 6.019], [4.928, 6.878, 12.538], [6.499, 3.457, 7.342], [7.624, 4.631, 7.386], [4.256, 3.054, 6.187], [7.015, 5.874, 6.562], [8.949, 10.359, 5.646], [7.296, 6.563, 13.764], [7.37, 8.236, 5.52], [0.132, 0.285, 10.773], [3.783, 0.12, 7.216], [2.76, 4.377, 9.959], [3.461, 9.398, 6.184], [8.862, 8.353, 11.438], [7.291, 8.768, 8.727], [8.755, 1.414, 7.712], [5.083, 6.986, 15.23], [8.486, 10.021, 15.832], [8.144, 3.886, 10.21], [8.43, 0.545, 17.136], [4.023, 5.498, 12.466], [2.096, 7.242, 5.315], [6.136, 8.044, 7.836], [7.091, 1.838, 5.582], [2.493, 5.794, 12.933], [9.135, 4.276, 6.932], [0.604, 6.722, 5.803], [6.324, 7.329, 6.373], [3.176, 3.6, 8.567], [0.265, 1.517, 11.847], [10.32, 9.252, 11.341], [7.446, 2.431, 9.822], [7.843, 4.937, 8.95], [9.776, 2.42, 5.437], [7.901, 8.131, 10.119], [1.528, 8.364, 9.096], [1.421, 3.504, 6.602], [3.222, 7.095, 7.638], [9.75, 3.565, 10.322], [3.409, 7.758, 6.16], [8.639, 8.682, 7.767], [5.865, 7.31, 13.819], [4.869, 7.239, 5.651], [2.941, 8.901, 11.136], [10.0, 7.893, 5.538], [8.78, 8.806, 6.119], [1.499, 0.27, 9.919], [7.026, 10.352, 8.974], [7.695, 4.316, 11.726], [0.32, 3.138, 11.48], [4.745, 4.512, 13.53], [1.775, 3.441, 10.83], [5.224, 0.85, 6.991], [3.758, 9.966, 8.677], [0.025, 3.975, 12.836], [3.999, 4.82, 10.938], [0.204, 5.249, 5.182], [0.657, 6.54, 7.42], [2.552, 9.519, 9.724], [5.748, 2.313, 6.47], [9.276, 0.559, 10.005], [0.762, 4.371, 18.132], [5.695, 2.485, 20.013], [7.851, 2.488, 23.813], [6.202, 5.968, 20.159], [7.427, 6.07, 18.496], [4.884, 4.34, 19.642], [4.744, 7.766, 19.696], [2.412, 5.715, 16.321], [3.439, 7.797, 18.097], [2.601, 5.993, 23.806], [10.019, 7.735, 19.667], [10.292, 2.491, 23.755], [9.017, 2.43, 19.149], [7.853, 5.987, 23.808], [2.594, 9.492, 23.81], [10.246, 7.744, 21.799], [8.997, 7.74, 23.385], [3.664, 6.055, 19.932], [6.41, 9.488, 22.285], [2.24, 9.336, 16.483], [8.998, 0.737, 23.387], [0.902, 6.023, 20.13], [7.524, 4.235, 21.996], [3.095, 2.976, 16.349], [8.91, 9.656, 19.675], [3.744, 0.739, 23.386], [4.997, 0.738, 21.801], [7.526, 0.736, 21.999], [1.803, 2.54, 17.976], [4.997, 7.737, 21.799], [3.745, 7.741, 23.382], [3.747, 4.24, 23.387], [10.066, 0.828, 19.682], [6.224, 9.492, 20.154], [3.17, 3.958, 18.726], [1.161, 5.993, 22.279], [7.375, 9.401, 18.335], [5.735, 4.874, 17.827], [6.411, 5.987, 22.284], [7.525, 7.739, 21.997], [4.997, 4.238, 21.802], [10.248, 0.739, 21.8], [0.861, 7.636, 18.116], [10.294, 5.992, 23.753], [2.207, 5.939, 18.492], [3.641, 9.473, 19.975], [5.618, 10.448, 17.874], [2.275, 7.743, 21.991], [2.276, 0.742, 21.994], [3.17, 1.046, 18.588], [6.41, 2.485, 22.286], [8.875, 5.35, 13.428], [1.158, 9.492, 22.28], [0.926, 2.512, 20.084], [4.858, 0.626, 19.616], [10.289, 9.492, 23.755], [1.161, 2.491, 22.282], [2.6, 2.492, 23.811], [0.762, 0.665, 18.097], [8.619, 7.687, 18.15], [6.081, 7.73, 18.161], [8.861, 5.974, 19.987], [5.036, 9.488, 23.753], [8.998, 4.236, 23.383], [5.042, 2.488, 23.759], [5.043, 5.992, 23.759], [7.846, 9.488, 23.818], [2.276, 4.241, 21.996], [8.575, 4.583, 17.836], [9.929, 4.24, 19.607], [10.247, 4.237, 21.797], [2.179, 9.564, 18.51], [6.444, 3.016, 13.297], [4.557, 4.889, 15.954], [1.369, 4.104, 14.762], [4.833, 9.047, 16.26], [10.32, 5.849, 14.736], [3.865, 0.406, 15.368], [7.968, 9.266, 12.407], [0.898, 9.424, 20.129], [8.791, 2.79, 16.641], [1.516, 8.659, 13.962], [9.985, 9.469, 15.593], [1.538, 0.11, 14.898], [0.817, 7.584, 15.802], [7.93, 0.312, 14.51], [0.411, 2.583, 16.143], [7.291, 9.002, 16.249], [1.489, 7.641, 12.132], [5.271, 2.697, 15.159], [8.11, 3.789, 14.572], [5.925, 8.992, 13.898]]}, "structure_after_r2SCAN": {"cell_angstrom": [10.5, 10.5, 29.0], "elements": "Si Si O O O O Si Si O Si Si Si O O Si O O O O O Si Si Si O Si Si O O Si Si O Si O O O O O Si Si O O O O O O O O O O O Si O Si O O O Si O O O Si O O O O O O O O Si Si O O O O O Hf Hf Hf O O O Hf O O O O O Hf O Hf O Hf O O O O Hf O O Hf O Hf Hf Hf O O Hf Hf O Hf O O O O O Hf O O O O O Hf Hf Hf O Hf O Hf O O O O O O Hf O O O O O Hf O Hf Tb Y Tb Y O O O O Tb O O Tb Tb O O O Tb O O O", "tags": "11101110100010000010101010011111000100001110011001001010010111100110010111211111121212222121212112221222111211222212111221212112221111222222112111111111111111111111", "positions_angstrom": [[3.698, 2.09, 14.824], [8.038, 1.102, 9.117], [1.95, 5.79, 9.62], [2.651, 1.291, 7.178], [2.529, 2.351, 13.696], [9.545, 6.994, 11.893], [6.81, 10.239, 12.916], [8.625, 1.405, 6.069], [6.166, 0.926, 12.099], [2.862, 2.906, 7.108], [1.826, 6.92, 8.461], [10.411, 3.842, 6.019], [4.922, 6.907, 12.217], [6.499, 3.457, 7.342], [7.624, 4.631, 7.386], [4.256, 3.054, 6.187], [7.015, 5.874, 6.562], [8.949, 10.359, 5.646], [7.266, 6.708, 13.515], [7.37, 8.236, 5.52], [0.121, 0.285, 10.709], [3.783, 0.12, 7.216], [2.742, 4.365, 9.928], [3.461, 9.398, 6.184], [8.872, 8.37, 11.362], [7.291, 8.768, 8.727], [8.755, 1.414, 7.712], [4.998, 7.082, 14.894], [8.271, 10.276, 15.372], [8.157, 3.861, 10.149], [8.253, 0.709, 16.731], [4.086, 5.498, 12.277], [2.096, 7.242, 5.315], [6.136, 8.044, 7.836], [7.091, 1.838, 5.582], [2.558, 5.748, 12.783], [9.135, 4.276, 6.932], [0.604, 6.722, 5.803], [6.324, 7.329, 6.373], [3.176, 3.6, 8.567], [0.276, 1.491, 11.822], [10.323, 9.242, 11.208], [7.409, 2.44, 9.777], [7.843, 4.937, 8.95], [9.776, 2.42, 5.437], [7.866, 8.099, 10.094], [1.55, 8.346, 9.138], [1.421, 3.504, 6.602], [3.222, 7.095, 7.638], [9.75, 3.484, 10.223], [3.409, 7.758, 6.16], [8.639, 8.682, 7.767], [5.808, 7.404, 13.512], [4.869, 7.239, 5.651], [2.935, 9.014, 11.145], [10.0, 7.893, 5.538], [8.78, 8.806, 6.119], [1.463, 0.299, 9.818], [7.026, 10.352, 8.974], [7.71, 4.338, 11.629], [0.309, 3.118, 11.413], [4.896, 4.569, 13.309], [1.766, 3.422, 10.785], [5.224, 0.85, 6.991], [3.758, 9.966, 8.677], [-0.047, 4.013, 12.698], [4.046, 4.778, 10.792], [0.204, 5.249, 5.182], [0.657, 6.54, 7.42], [2.548, 9.565, 9.718], [5.748, 2.313, 6.47], [9.248, 0.599, 10.008], [0.66, 4.508, 17.679], [5.581, 2.618, 19.585], [7.702, 2.639, 23.372], [6.078, 6.127, 19.727], [7.334, 6.221, 18.078], [4.78, 4.478, 19.219], [4.644, 7.936, 19.249], [2.432, 5.81, 15.998], [3.378, 8.05, 17.623], [2.452, 6.144, 23.366], [9.897, 7.888, 19.241], [10.143, 2.642, 23.315], [8.899, 2.593, 18.737], [7.704, 6.138, 23.367], [2.445, 9.643, 23.37], [10.097, 7.895, 21.358], [8.848, 7.891, 22.945], [3.561, 6.23, 19.434], [6.261, 9.639, 21.845], [1.978, 9.525, 16.098], [8.849, 0.888, 22.947], [0.759, 6.135, 19.693], [7.374, 4.386, 21.555], [3.028, 3.095, 15.986], [8.768, 9.792, 19.211], [3.595, 0.89, 22.945], [4.847, 0.889, 21.36], [7.376, 0.887, 21.559], [1.69, 2.651, 17.592], [4.848, 7.888, 21.358], [3.595, 7.892, 22.942], [3.598, 4.391, 22.947], [9.908, 0.969, 19.273], [6.106, 9.636, 19.705], [3.063, 4.07, 18.356], [1.012, 6.144, 21.839], [7.248, 9.523, 17.86], [5.696, 4.963, 17.435], [6.262, 6.138, 21.844], [7.375, 7.89, 21.557], [4.847, 4.39, 21.362], [10.099, 0.89, 21.359], [0.791, 7.78, 17.747], [10.144, 6.143, 23.312], [2.103, 6.058, 18.038], [3.515, 9.626, 19.579], [5.464, 10.541, 17.435], [2.125, 7.894, 21.551], [2.126, 0.894, 21.554], [3.053, 1.172, 18.16], [6.26, 2.636, 21.845], [8.785, 5.407, 13.255], [1.009, 9.644, 21.84], [0.794, 2.668, 19.654], [4.741, 0.76, 19.177], [10.139, 9.644, 23.314], [1.012, 2.642, 21.842], [2.45, 2.643, 23.371], [0.614, 0.801, 17.722], [8.569, 7.82, 17.65], [6.0, 7.851, 17.718], [8.725, 6.157, 19.584], [4.886, 9.639, 23.312], [8.848, 4.388, 22.942], [4.892, 2.639, 23.319], [4.894, 6.143, 23.318], [7.697, 9.64, 23.378], [2.126, 4.392, 21.555], [8.522, 4.762, 17.455], [9.831, 4.429, 19.183], [10.098, 4.388, 21.357], [2.045, 9.734, 18.116], [6.451, 2.895, 13.069], [4.538, 4.948, 15.598], [1.362, 4.287, 14.537], [4.565, 9.119, 15.888], [10.23, 5.95, 14.534], [3.672, 0.486, 14.969], [8.022, 9.341, 12.313], [0.748, 9.577, 19.714], [8.748, 2.927, 16.314], [1.362, 8.704, 13.68], [9.78, 9.806, 15.044], [1.396, 0.3, 14.42], [0.43, 7.876, 15.497], [7.591, 0.613, 14.125], [0.376, 2.637, 15.786], [7.195, 9.147, 15.78], [1.489, 7.579, 11.939], [5.208, 2.666, 14.866], [8.011, 3.87, 14.368], [5.779, 9.075, 13.484]]}, "notes_on_the_results": {"known_limit": "Where our DFT code holds a lanthanide's 4f shell in the core, it uses pslibrary's PAW files with an added f projector. That projector was set by agreement with VASP, so a repeat in VASP isn't wholly independent. "}, "run_times": ["melt and quench of 2 cells with the learned potential PET-MAD, 64 runs (164 atoms): 2,499 to 4,549 s each on 4 vCPUs (AMD EPYC, Intel Xeon).", "r²SCAN relaxation in our DFT code, 127 runs (164 atoms): 147 to 1,082 s each on 16 vCPUs (AMD EPYC, Intel Xeon).", "HSE06 single point in our DFT code, 4 runs (164 atoms): 562 to 1,181 s each on 16 vCPUs (AMD EPYC, Intel Xeon)."]}